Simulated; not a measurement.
{"formula": "MnRh3In2", "space_group": "P-3m1", "property": "magnetic moments under pressure", "method": {"name": "r²SCAN, from cells of slightly less and more volume with the shape and atoms relaxed, at 0 K", "program": "dft", "known_error": "In our tests of r²SCAN on three strongly magnetic metals, the net moment's fall with pressure was within 12% of the measured one in two of them, but three times too small in YFe₂, and in 29 crystals whose d ln m/d ln V was 1 or more, another meta-GGA found no magnetic order in half, and typically differed by a factor of two in the rest."}, "notes": ["The remaining notes are on the crystal's structure and ground state.", "r²SCAN can give a metal moments that are too large, or that the real one lacks, and can choose the wrong order."], "structure": {"cell": {"a": 4.456, "c": 5.471}, "sites": [["Mn", "1a", 0, 0, 0], ["Rh", "1b", 0, 0, 0.5], ["Rh", "2d", "1/3", "2/3", 0.1684], ["In", "2d", "1/3", "2/3", 0.6776]], "relaxed_in": "r²SCAN", "starting_structure": "a guess, made by putting other elements into another crystal's structure, and relaxing or resizing it with learned potentials"}, "values": {"log_moment_slope_with_log_volume": 0.21, "hydrostatic_bulk_modulus_GPa": 173}, "ground_state": {"method": "r²SCAN", "program": "dft", "energy_above_hull_meV_per_atom": 0, "magnetic_order": "ferromagnetic"}, "notes_on_the_results": {"notes": ["With 2% less and more volume (steps of 0.02 in ln V), and the shape and atoms relaxed, in the same magnetic order, the pressure changes by +3.64 and −3.29 GPa, which is a bulk modulus of 173 GPa. Each 1% of volume changes a by 0.33% and c by 0.34%.", "The integral of the spin density's size, which is 0.87 μB per atom, changes by −0.43% when squeezed and by +0.42% when stretched, so d ln m/d ln V is 0.21. The net moment changes by −0.010 and +0.010 μB per formula unit."]}, "run_times": {"this_property": ["r²SCAN relaxation in a fixed cell, 5 runs (6 atoms, 972 k-points, spin-polarised): from 12 s (2 steps) to 15 s (4 steps) on 16 vCPUs (AMD EPYC), summing to 68 s."]}}